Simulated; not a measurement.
{"formula": "Na4ThMo4O16", "space_group": "I4_1/a", "property": "electric field gradients and quadrupole couplings", "method": {"name": "r²SCAN", "program": "dft", "known_error": "In our tests on 74 crystals, 83 quadrupole couplings of various elements lay typically 10% from the measured ones, and within 25% four times in five, though small ones can be far off."}, "notes": ["The gradients are for atoms at rest. Vzz is the tensor's principal value of largest size. A coupling is the size of eQVzz/h, for the isotope's tabulated quadrupole moment Q (Stone, IAEA, INDC(NDS)-0833, 2021). A site's number counts its element's sites in the structure's order.", "Spin–orbit coupling is left out, which can move the gradients at and beside Th. In our tests it moved some heavy elements' by next to nothing, and Bi's in Bi₂Se₃ by over half.", "We haven't compared a gradient at Th with measurement, so the known error doesn't cover it.", "The remaining notes are on the crystal's structure and ground state.", "In a wide-gap oxide of Ti, V, Nb, Ta, Mo or W, the gap in r²SCAN is typically 0 to 15% below the measured edge of absorption, by our tests."], "structure": {"origin_choice": 2, "cell": {"a": 11.435, "c": 11.807}, "sites": [["Na", "16f", 0.1198, 0.0316, 0.3438], ["Th", "4a", 0, 0.25, 0.125], ["Mo", "16f", 0.0917, 0.0689, 0.8669], ["O", "16f", 0.0399, 0.4088, 0.7975], ["O", "16f", 0.0605, 0.3637, 0.2873], ["O", "16f", 0.0887, 0.4288, 0.06], ["O", "16f", 0.1781, 0.4561, 0.4805]], "relaxed_in": "r²SCAN", "starting_structure": "a calculated one from the Materials Project"}, "values": {"sites": {"Na": {"Vzz_1e21_V_per_m2": 0.94, "asymmetry": 0.71, "Vzz_axis": "at 81° to its shortest bond (to O)", "isotope": "23Na", "quadrupole_coupling_size_MHz": 2.37, "highest_NQR_line_MHz": 1.28}, "Th": {"Vzz_1e21_V_per_m2": -18.5, "asymmetry": 0.0, "isotope": "229Th", "quadrupole_coupling_size_MHz": 1395, "highest_NQR_line_MHz": 418}, "Mo": {"Vzz_1e21_V_per_m2": 3.27, "asymmetry": 0.71, "isotope": "95Mo", "quadrupole_coupling_size_MHz": 1.74, "highest_NQR_line_MHz": 0.482}, "O1": {"Vzz_1e21_V_per_m2": -1.52, "asymmetry": 0.7, "isotope": "17O", "quadrupole_coupling_size_MHz": 0.94, "highest_NQR_line_MHz": 0.261}, "O2": {"Vzz_1e21_V_per_m2": 3.16, "asymmetry": 0.61, "isotope": "17O", "quadrupole_coupling_size_MHz": 1.95, "highest_NQR_line_MHz": 0.552}, "O3": {"Vzz_1e21_V_per_m2": 3.09, "asymmetry": 0.36, "isotope": "17O", "quadrupole_coupling_size_MHz": 1.91, "highest_NQR_line_MHz": 0.56}, "O4": {"Vzz_1e21_V_per_m2": -1.7, "asymmetry": 0.7, "isotope": "17O", "quadrupole_coupling_size_MHz": 1.05, "highest_NQR_line_MHz": 0.292}}}, "ground_state": {"method": "r²SCAN", "program": "dft", "energy_above_hull_meV_per_atom": 0, "magnetic_order": "none"}, "run_times": {"this_property": ["r²SCAN single point with electric field gradients (50 atoms, 4×4×4 k-mesh): 21 s on 16 vCPUs (AMD EPYC)."]}}